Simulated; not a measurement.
{"formula": "SrHfO3", "space_group": "Pnma", "property": "relaxed structure and ground state", "method": {"name": "vdW-DF-cx", "program": "VASP 6.6.1", "in_general": "The crystal is relaxed with density functional theory in VASP, a plane-wave PAW code, using vdW-DF-cx, a nonlocal van der Waals functional, with spin. DFT starts from a learned potential's guess (PET-MAD or PET-OMat) where that lies near the starting structure, and from the starting structure too where the guess goes far. A few collinear magnetic orders are tried wherever a moment survives, and the relaxation keeps the starting symmetry unless such an order lowers it. All this is at 0 K, for perfectly ordered crystals, without zero-point energy, spin–orbit coupling or a Hubbard U. VASP gives the energies, forces and stresses, and our own optimiser moves the atoms and the cell, with the stress corrected for the finite cutoff."}, "structure": {"cell": {"a": 5.789, "b": 8.148, "c": 5.755}, "sites": [["Sr", "4c", 0.0286, 0.25, 0.4939], ["Hf", "4a", 0, 0, 0], ["O", "4c", 0.4836, 0.25, 0.572], ["O", "8d", 0.2158, 0.5379, 0.7157]], "relaxed_in": "vdW-DF-cx", "starting_structure": "a calculated one from the Materials Project", "before_relaxation": {"space_group": "Pnma", "cell": {"a": 5.777, "b": 8.141, "c": 5.761}, "sites": [["Sr", "4c", 0.0244, 0.25, 0.4948], ["Hf", "4a", 0, 0, 0], ["O", "4c", 0.4866, 0.25, 0.5663], ["O", "8d", 0.2193, 0.5348, 0.7193]]}}, "values": {"volume_Å3_per_atom": 13.57, "density_g_per_cm3": 7.68, "formation_energy_eV_per_atom": -3.514, "band_gap_eV": 4.22, "least_direct_gap_eV": 4.22, "magnetic_order": "none"}, "notes_on_the_results": {"notes": ["Relaxed SrHfO₃: space group Pnma, 20 atoms in the primitive cell, 13.57 Å³ per atom, 7.68 g/cm³", "Neighbours: Sr has 10 O at 2.51 to 3.27 Å [2 more O at 3.40 Å]. Hf has 6 O at 2.08 Å [HfO₆ octahedron]. O1 has 2 Hf at 2.08 Å (156° apart) and 4 Sr (2 at 2.51 to 2.67 and 2 at 3.19 to 3.27 Å). O2 has 2 Hf at 2.08 Å (157° apart) and 3 Sr (1 at 2.54, 1 at 2.78 and 1 at 2.88 Å). The shortest Sr–Hf distance is 3.41 Å.", "Formation energy: −3.514 eV per atom, from fcc Sr (space group Fm-3m), hcp Hf (space group P6_3/mmc) and O₂ molecules.", "Magnetism: no moments survive from a start with parallel spins.", "Band gap (vdW-DF-cx): 4.22 eV, direct, at Γ."]}, "run_times": {"this_calculation": ["VASP, vdW-DF-cx single point, 2 runs (20 atoms): 60 s (24 k-points, spin-polarised, light settings) and 1.9 min (72 k-points) on 32 vCPUs (AMD EPYC).", "The learned potential PET-OMat, finite-difference Hessian to precondition DFT's relaxation (20 atoms): 11 s on 4 vCPUs (AMD EPYC).", "VASP, vdW-DF-cx relaxation (20 atoms, 24 k-points, 3 steps): 2.4 min on 32 vCPUs (AMD EPYC).", "VASP, vdW-DF-cx single point with band energies (20 atoms, 36 k-points, bands at 83 k-points): 3.3 min on 32 vCPUs (AMD EPYC).", "Together these used 4.6 vCPU-hours."]}}